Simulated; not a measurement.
{"formula": "CuPSe", "space_group": "Pnma", "property": "electric field gradients and quadrupole couplings", "method": {"name": "r²SCAN", "program": "dft", "known_error": "In our tests on 74 crystals, 83 quadrupole couplings of various elements lay typically 10% from the measured ones, and within 25% four times in five, though small ones can be far off."}, "notes": ["The gradients are for atoms at rest. Vzz is the tensor's principal value of largest size. A coupling is the size of eQVzz/h, for the isotope's tabulated quadrupole moment Q (Stone, IAEA, INDC(NDS)-0833, 2021).", "The remaining notes are on the crystal's structure and ground state.", "r²SCAN puts Cu's and Ag's filled d levels too high, so such a compound's gap is typically 0.6 to 1.1 eV too narrow, and can close."], "caution": "Some of these results are doubtful; see the notes after them.", "values": {"sites": {"Cu": {"Vzz_1e21_V_per_m2": 2.05, "asymmetry": 0.64, "Vzz_axis": "towards a neighbouring Se", "isotope": "63Cu", "quadrupole_coupling_size_MHz": 10.9, "highest_NQR_line_MHz": 5.81}, "P": {"Vzz_1e21_V_per_m2": -9.04, "asymmetry": 0.01}, "Se": {"Vzz_1e21_V_per_m2": 37.5, "asymmetry": 0.16}}}, "structure": {"cell": {"a": 11.522, "b": 3.723, "c": 5.409}, "sites": [["Cu", "4c", 0.1551, 0.25, 0.1081], ["P", "4c", 0.0109, 0.25, 0.3727], ["Se", "4c", 0.336, 0.25, 0.3277]], "relaxed_in": "r²SCAN", "starting_structure": "a guess, made by putting other elements into another crystal's structure, and relaxing or resizing it with learned potentials"}, "ground_state": {"method": "r²SCAN", "program": "dft", "energy_above_hull_meV_per_atom": 6, "magnetic_order": "none"}, "notes_on_the_results": {"notes": ["By Löwdin's projections, Cu's d orbitals hold 9.76 electrons, and dxy + dx²−y² − (dxz + dyz)/2 − dz² is 0.00, with z along the axis of Vzz. These counts move charge from anions to cations, so they compare only between sites with like neighbours, and to about 0.03 electron. A positive imbalance makes Vzz more positive, but uneven p orbitals, which aren't counted, often outweigh it.", "At P and Se, a coarser mesh of k-points may change the gradient by up to a quarter, or by 0.04 × 10²¹ V/m² where it is small."]}, "run_times": {"this_property": ["r²SCAN single point with electric field gradients (12 atoms, 768 k-points): 9 s on 16 vCPUs (AMD EPYC).", "r²SCAN single point with electric field gradients (12 atoms, 378 k-points): 35 s on 4 vCPUs (Intel Xeon).", "r²SCAN single point (12 atoms, 378 k-points): 54 s on 4 vCPUs (Intel Xeon).", "Together these used 8.3 vCPU-minutes."]}}